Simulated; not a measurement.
{"formula": "Zn2TiO4", "space_group": "P4_322", "property": "point defect", "of": {"defect": "Al on Ti's site"}, "method": {"name": "r²SCAN supercell at one k-point, searched from several starting structures in PBEsol, relaxed in VASP, given its energies by single points in our DFT code, corrected for its size, and set against HSE06's band edges", "program": "VASP 6.6.1 for the supercells' structures, with our DFT code for their energies, our DFT code for the band edges and the permittivity, and pydefect 0.10.1 for the correction", "known_error": "Twenty-four acceptors' levels were 0.26 eV from measured ones on average, and mostly too deep; formation energies were 0.5 eV off for Schottky and Frenkel pairs, nearly all in halides, and a like calculation of neutral oxygen vacancies was 0.8 eV off. All those tests but the oxygen vacancies' had VASP's energies for the supercells, and not our DFT code's. The cells weren't relaxed again in our DFT code, which would usually change the energies only slightly."}, "notes": ["Charges from +1 to −1 were calculated, in a supercell of 112 atoms whose images lie 11.9 Å apart. There, at one mean-value k-point, away from Γ, VASP relaxed eleven defect structures with PBEsol, and then, with r²SCAN, the best at each charge that the defect held. A relaxation stops, often at its first step in the second functional, once it is predicted to gain under 4 meV more in the first or 8 meV in the second, and that gain is counted. One that runs out of steps may have up to 50 meV left. The size correction (after Kumagai and Oba) uses a static permittivity of 20 to 27 by axis.", "The remaining notes are on the crystal's structure and ground state.", "The gap in r²SCAN is typically 20 to 30% too narrow, by our tests."], "caution": "Some of these results are doubtful; see the notes after them.", "values": {"host_band_gap_eV": 4.16, "stable_charges": null, "transition_levels": [{"charges": "+1/0", "above_valence_band_eV": null, "below_conduction_band_eV": null}, {"charges": "0/-1", "above_valence_band_eV": null, "below_conduction_band_eV": null}], "formation_energy_with_fermi_level_at_valence_band_top_eV": {"+1": null, "0": 1.61, "-1": 2.62}, "formation_energy_with_fermi_level_in_mid_gap_eV": 0.54, "growth_for_these_energies": {"favours_the_defect": "most", "chemical_potentials_from_elements_at_0_K_eV": {"Al": -6.85, "Ti": -7.85}, "in_equilibrium_with": ["the phases into which the crystal would decompose, in its place", "O₂ gas at 1000 K and 1 bar", "solid ZnO from the Materials Project", "solid Zn₂Ti₃O₈ from the Materials Project", "solid ZnAl₂O₄ from the Materials Project"]}, "unpaired_electrons": {"+1": null, "0": 1, "-1": 0}}, "structure": {"cell": {"a": 5.999, "c": 8.38}, "sites": [["Zn", "4a", 0, 0.2432, 0], ["Zn", "4c", 0.2534, 0.2534, 0.625], ["Ti", "4b", 0.5, 0.2376, 0], ["O", "8d", 0.0244, 0.2646, 0.2503], ["O", "8d", 0.265, 0.4844, 0.0168]], "relaxed_in": "r²SCAN", "starting_structure": "a measured one from the Crystallography Open Database"}, "ground_state": {"method": "r²SCAN", "program": "our DFT code", "energy_above_hull_meV_per_atom": 13, "magnetic_order": "none"}, "notes_on_the_results": {"notes": ["Aligned by the mean electrostatic potential, HSE06's valence-band top lies 0.85 eV below r²SCAN's, and its conduction-band bottom 0.54 eV above r²SCAN's, whose gap is 2.76 eV with the supercell's settings. Unless it is said below, a deep level stays put while those edges move, so its depth changes by that edge's shift.", "The formation energies and levels are from single points in our DFT code with r²SCAN, at the same k-point, on the structures that VASP relaxed: the perfect cell's and the defect's at charges of +1, 0 and −1, and also as the trapped hole distorts it. The elements' energies are our DFT code's too, as the chemical potentials are. The structures, the spins, the orbitals that decide which states count and the relaxation that follows a capture are VASP's. So are r²SCAN's own gap and band edges above, and the energy by which the perfect crystal traps a carrier, which therefore compares only roughly with the energies here.", "At a charge of −1, it has 6 O at 1.90 to 1.97 Å, where Ti had 6 O at 1.91 to 2.05 Å. At a charge of 0, with one unpaired electron and 59% of the atoms' spin on six O, it has 6 O at 1.91 Å, where Ti had 6 O at 1.91 to 2.05 Å. At a charge of +1, it has 6 O at 1.81 to 1.96 Å, where Ti had 6 O at 1.91 to 2.05 Å, and lies 0.3 Å off the site, and two O have formed a bond of 1.54 Å.", "These energies put the crystal 13 meV per atom above its competing phases of other formulas, which is within the functional's error, so it is taken as level with them, which narrows the chemical potentials' range or fixes them.", "The following capture's numbers are only for information, and aren't settled, since its level may in truth be shallow. At a charge of 0 the defect can capture an electron from the conduction-band bottom, which frees 3.15 eV. The atoms then move, by 1.0 amu^½ Å in mass-weighted distance, and give 0.46 eV to phonons, so the emission peaks at 2.69 eV. Of that relaxation, 0.28 eV is the correction for the cell's size, mostly for the ions' polarisation beyond it. The motion and its forces are only those within the cell. By the forces that set off that motion, the phonons' mean energy is 61 meV, and so the Huang–Rhys factor is 7.5. That makes the band 0.39 eV wide at half its height in the cold, and 0.43 eV at 300 K. The two states' parabolas cross 4.0 eV up, which is the classical barrier to capture without light. Any error in HSE06's gap passes into these energies.", "O₂ is taken as no richer than at 1000 K and 1 bar, and all else is at 0 K. With the Fermi level less than 1.54 eV below the conduction-band bottom its energy is below zero, so it would form until it had pushed the Fermi level back.", "By this method, the last hole at a charge of +1 is bound hardly more deeply, if at all, than one that traps itself in the perfect crystal, which gains 0.47 eV with its self-interaction avoided. So it may belong or pass to the host, and that charge may not be stable. This Al has no valence electron left to give once the defect's charge is −1, so at +1 the further holes are on the host's atoms. Only the nearest neighbours are listed, so longer bonds may be left out. In such a compound of Ti, HSE06's gap may be too wide as well as too narrow, and the levels' depths err with it. The edges' error also passes into the formation energies of charged states, and of those with a shallow or localised carrier.", "With two or more holes, this defect may have a lower structure than the search found, since two O atoms can then bond, and not every pair was tried. So the values that this is likeliest to change aren't given, and the others are for the structures that were found."]}, "run_times": {"this_property": ["Our DFT code, r²SCAN single point, 6 runs: from 11 s (28 atoms, 36 k-points) to 3.0 min (112 atoms, 1 k-point, charged cell) on 4 vCPUs, summing to 12 min.", "Our DFT code, HSE06 single point with band energies (28 atoms, 32 k-points, bands at 3 k-points): 2.1 min on 16 vCPUs (AMD EPYC).", "Our DFT code, r²SCAN single point with band energies, 2 runs (28 atoms, 64 k-points): 30 s (bands at 4 k-points) and 40 s (bands at 14 k-points) on 4 vCPUs.", "Our DFT code, r²SCAN DFPT Γ-point phonons, permittivity and Born charges with their ground state (28 atoms, 64 k-points, further k-points of its own for the field's response): 11 min on 4 vCPUs (Intel Xeon Platinum 8259CL).", "pydefect, finite-size charge corrections, 22 runs: 2 to 4 s each on 4 vCPUs, summing to 50 s.", "Its runs, timed or not, include those on the perfect crystal, and any on an element, but not those behind its hull of competing phases."]}}